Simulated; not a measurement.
{"formula": "Mn6RuIr", "space_group": "P4/m", "property": "Mössbauer parameters", "of": {"nucleus": "193Ir"}, "method": {"name": "r²SCAN", "program": "dft", "known_error": "These runs use the DFT code's usual PAW data, as the ground state did."}, "notes": ["The hyperfine field rests on the calculated magnetic order, leaves out its orbital and dipolar parts, which can be as large, and isn't given as a value. It has hardly been tested at this nucleus, and may be several times off.", "Spin–orbit coupling is left out, which can move the gradients at and beside Ir. In our tests it moved some heavy elements' by next to nothing, and Bi's in Bi₂Se₃ by over half.", "The gradients are those of the magnetic state, whose order, uneven filling of the orbitals or slight distortion can give a site a gradient or an asymmetry that the structure's symmetry forbids.", "The remaining notes are on the crystal's structure and ground state.", "A non-collinear magnetic order, of which none was calculated, may be lower.", "r²SCAN can give a metal moments that are too large, or that the real one lacks, and can choose the wrong order.", "r²SCAN's large moments on Mn made several metals' volumes over 5% too large in our tests."], "caution": "The crystal's structure or ground state is in some doubt; see the notes after the results.", "structure": {"cell": {"a": 5.333, "c": 3.888}, "sites": [["Mn", "2e", 0, 0.5, 0], ["Mn", "4k", 0.2318, 0.2676, 0.5], ["Ru", "1a", 0, 0, 0], ["Ir", "1c", 0.5, 0.5, 0]], "relaxed_in": "r²SCAN", "starting_structure": "a calculated one from the Alexandria database"}, "values": {"sites": {"Ir": {"isomer_shift_mm_per_s": 0.87, "quadrupole_splitting_mm_per_s": 0.16, "Vzz_1e21_V_per_m2": 1.06, "asymmetry": 0, "Vzz_axis": "along c", "contact_hyperfine_field_T": null}}}, "ground_state": {"method": "r²SCAN", "program": "dft", "energy_above_hull_meV_per_atom": 5, "magnetic_order": "antiferromagnetic", "kind_of_order_is_decided_in_this_method": false}, "notes_on_the_results": {"notes": ["The parameters are for atoms at rest. Velocities are for the γ ray of 73 keV. The splitting has the sign of eQVzz, for the ground level's tabulated quadrupole moment Q of +751 mb (Stone, IAEA, INDC(NDS)-0833, 2021).", "At Ir the calculation gives a contact hyperfine field of zero.", "By Löwdin's projections in the DFT code, Ir's d orbitals hold 8.24 electrons, and dxy + dx²−y² − (dxz + dyz)/2 − dz² is 0.00, with z along the axis of Vzz. These counts move charge from anions to cations, so they compare only between sites with like neighbours, and to about 0.03 electron. A positive imbalance makes Vzz more positive, but uneven p orbitals, which aren't counted, often outweigh it.", "The isomer shift is against Ir metal, from the density at the nucleus by a straight line that is fitted to the measured shifts of 7 sites. So few sites make the known error itself unsure, and five of them are complex ions, which we calculated in salts of our own choice.", "The remaining notes are on the crystal's structure and ground state.", "The crystal's relaxation began in space group P4/mmm with 8 atoms in the primitive cell, and didn't keep that symmetry.", "The magnetic order is undecided, since the lowest states are too close to rank with confidence."]}, "run_times": {"this_property": ["r²SCAN single point with electric field gradients (8 atoms, 3,388 k-points, spin-polarised): 4.0 min on 16 vCPUs (Intel Xeon).", "r²SCAN single point with electric field gradients on a coarser k-mesh as a check (8 atoms, 1,584 k-points, spin-polarised): 1.7 min on 16 vCPUs (Intel Xeon).", "r²SCAN single point (8 atoms, 784 k-points, spin-polarised): 47 s on 16 vCPUs (AMD EPYC).", "Together these used 1.7 vCPU-hours."]}}